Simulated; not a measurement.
{"formula": "NbO2", "space_group": "P4_2/mnm", "property": "core-level shift in X-ray photoemission", "of": {"line": "Nb 3d", "reference": "niobium, in space group 229"}, "method": {"name": "r²SCAN without spin–orbit coupling, with a core electron lifted to the Fermi level on one atom in a supercell of 48 atoms, and the valence electrons relaxed (ΔSCF). Our own script subtracts the reference crystal's result", "program": "VASP 6.6.1", "known_error": "In our tests on 43 lines of metals it missed the measured shifts by 0.3 eV on average, and Pd's and Pt's in intermetallics were about 0.6 too high."}, "notes": ["A positive shift is a higher binding energy than the reference's. The initial-state part is from the level's depth in the ground state, and the screening part is positive where the hole is screened less well than in the reference. Satellites, vibrations and surfaces are left out.", "The level's depth is from the crystal's own cell, and the screening part from two runs of the supercell with the same settings, with the hole and without. There the hole's atom is a species of its own, and the others may have softer PAW files.", "The reference was calculated at its measured structure.", "The remaining notes are on the crystal's structure and ground state.", "A real form can lie above another if it is made at high pressure or temperature. DFT can also misrank two forms, as r²SCAN puts rutile above anatase, and hcp Co above bcc."], "structure": {"cell": {"a": 4.94, "c": 2.895}, "sites": [["Nb", "2a", 0, 0, 0], ["O", "4f", 0.2873, 0.2873, 0]], "relaxed_in": "r²SCAN", "starting_structure": "a calculated one from the Materials Project"}, "values": {"binding_energy_from_the_fermi_level_eV": 204.79, "binding_energy_shift_eV": 2.49, "initial_state_part_eV": 2.82, "screening_part_eV": -0.33, "counted_from": "the Fermi level", "reference_counted_from": "the Fermi level"}, "ground_state": {"method": "r²SCAN", "program": "our DFT code", "energy_above_hull_meV_per_atom": 51, "magnetic_order": "none"}, "notes_on_the_results": {"notes": ["The remaining notes are on the crystal's structure and ground state.", "The crystal lies 51 meV per atom above another structure of this formula, one from the Materials Project in space group I4_1/a."]}, "run_times": {"this_property": ["VASP, r²SCAN ground state with its core levels, 2 runs: 19 s (1 atom, 23×23×23 k-mesh) and 34 s (6 atoms, 1,176 k-points) on 16 vCPUs.", "VASP, r²SCAN ΔSCF core-level binding energy from a ground state and a core-hole run, 2 runs: 7.2 min (27 atoms, 4×4×4 k-mesh) and 16 min (48 atoms, 75 k-points) on 16 vCPUs (AMD EPYC).", "Together these used 6.5 vCPU-hours.", "Its runs, timed or not, include those on its reference."]}}